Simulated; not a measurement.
{"property": "XPS core-level shifts at a defect", "host": "4H-SiC", "formula": "SiC", "space_group": "P6_3mc", "defect": "P on a site of C next to an interstitial H", "symbol": "P_C–H_i(0)", "charge": 0, "series": ["Core-level shifts of P in 4H-SiC", "Core-level shifts of the host's atoms around a guest on a site of C next to an interstitial H in 4H-SiC"], "method": "Every value is calculated by DFT, and not measured, in the plane-wave PAW program VASP 6.6.1. The cell has 160 sites, on a lattice from r²SCAN in our DFT code, with one mean-value k-point, a cutoff of 410 eV and the PAW files C, H, P_GW and Si_GW. The start is the lowest state of this charge in an earlier search of many sites, shapes and spins, in r²SCAN and HSE06. Its relaxation is in the meta-GGA r²SCAN, as a closed shell. That state's bonds, charges and core levels are used to choose at most three atoms, within 5.5 Å of the defect. On that structure, r²SCAN, the screened hybrid HSE06 and the GGA PBEsol give each one's binding energy as the difference of two total energies (ΔSCF), without and with a whole core hole. Its electron leaves the cell, the valence electrons relax, and the atoms and the other core electrons are held. The hole has no spin, and there is no spin–orbit coupling. Such an energy holds a constant of the PAW file, so only its shift is given, from a reference in the same supercell. Our own code aligns each cell with the perfect one by its far atoms' core levels, and takes out the potential of a charged defect's images, as Kumagai and Oba's point charges (Phys. Rev. B 89, 195205) in the crystal's calculated static permittivity. Bader charges are from critic2, with the smooth valence density summed in the whole density's basins, so they can differ from all-electron ones. The warm-ups start from neutral atoms' density, which in a charged cell draws a harmless warning from VASP's mixer (BRMIX).", "definitions": "A positive shift is to a higher binding energy. It's that between two peaks of one sample, with one Fermi level, in the limit of few defects. A defect that moves the Fermi level also moves all the peaks together, which isn't counted. A charged defect's own potential is counted, with no screening by free carriers or by a nearby defect of the other sign. The initial-state part is from the Kohn–Sham core level in the ground state, and the screening part is the rest, which is negative where the electrons screen the hole better than at the reference. The final state is the one that an SCF with a closed shell reached, and there are no satellites, widths or intensities. Few atoms lie beside a dilute defect, so a shift doesn't show that its peak could be seen. A small v is a vacancy.", "lab_check": "This method missed its lab check, whose mark was a mean miss of 25%. On 36 shifts of a host's atom with one or two known bonds changed, r²SCAN's mean miss was 0.63 eV, or 56% of the measured shifts' mean size (59% in HSE06 and 52% in PBEsol). Of the 34 that were measured at 0.3 eV or more, it gave 33 the right sign and 1 almost no shift, but it gave the smaller shift of Si–H in silicon the wrong sign. All are lines of O, C, Si, Ge or As, so no metal's line was checked, and none was measured at a lone defect in a bulk crystal. They are of the same bond at a surface, at an interface or in a film, where its strain, screening and charge differ. Our shift was too large in 13 of the 14 where our defect was charged (mostly O–H), and too small in 15 of the 22 where it was neutral. On 6 shifts between two forms of a guest, mostly in heavily doped or implanted samples, r²SCAN's mean miss was 2.55 eV (89%), with every sign right. Most of that miss is from two shifts in SiO₂ between forms of opposite charge, which it made about 2.5 times too large.", "known_error": "In our tests in r²SCAN, a cell about twice as large moved 35 shifts at 16 charged defects by a mean 0.02 eV (1.5% of their mean size) and at most 0.08, and 12 shifts at 6 neutral ones by a mean 0.04 eV (6%) and at most 0.15, at a deep defect in silicon. A cutoff of 600 eV with harder PAW files for the light elements moved 20 shifts by a mean 0.01 eV (0.7%). Like atoms' core levels in the perfect cells differ by up to 0.04 eV, and mostly by under 0.01, so a shift of under 0.1 eV means little. Searching 61 defects again, with three times the random moves, found a lower state at 7 of their 183 stable charges (4%).", "notes": ["H has no core level.", "In our tests on a few gas molecules, the frozen core of this PAW file for P made P 2p shifts about 8% larger than all-electron ΔSCF's in PySCF.", "In our tests on a few gas molecules, the frozen core of this PAW file for Si made Si 2p shifts about 10% larger than all-electron ΔSCF's in PySCF with bonds to F or Cl, and about 20% with bonds to O."], "lines": [{"line": "P 2p", "atom": "P2", "which": "the defect's own P", "neighbours_in_r²SCAN": "4 Si at 2.14 to 2.23 Å", "Bader_charge_in_r²SCAN_e": -2.01, "against": "the line of P_Si(+1) in the same crystal", "shift_eV": {"r²SCAN": -3.75, "HSE06": -3.82, "PBEsol": -3.53}, "agreement_between_methods": "The three methods agree on the sign. They span 0.29 eV, or 8% of their mean size.", "parts_in_r²SCAN_eV": {"initial_state": -3.65, "screening": -0.1}, "alignment_and_images_included_in_r²SCAN_eV": -0.26, "reference_sites_in_r²SCAN": [{"neighbours": "4 C at 1.82 Å", "Bader_charge_e": 2.33}]}, {"line": "Si 2p", "atom": "Si3", "which": "the Si whose bonds the defect changes most, or one of several such, which is on or near a site of its own, 1.5 Å from the nearest part of the defect", "neighbours_in_r²SCAN": "1 H at 1.54 Å, 3 C at 1.87 to 1.88 Å and 1 P at 2.23 Å", "Bader_charge_in_r²SCAN_e": 2.74, "against": "the line of Si on the same kind of site in the perfect crystal", "shift_eV": {"r²SCAN": -0.51, "HSE06": -0.51, "PBEsol": -0.51}, "shift_from_the_mean_line_of_all_its_sites_eV": {"r²SCAN": -0.5, "HSE06": -0.49, "PBEsol": -0.49}, "agreement_between_methods": "The three methods agree on the sign. They span 0.00 eV, or 0% of their mean size.", "parts_in_r²SCAN_eV": {"initial_state": -0.41, "screening": -0.1}, "alignment_and_images_included_in_r²SCAN_eV": 0.07, "reference_sites_in_r²SCAN": [{"share": 0.5, "neighbours": "4 C at 1.88 to 1.89 Å", "Bader_charge_e": 2.74, "shift_from_the_mean_eV": -0.02}, {"is_this_atom's": true, "share": 0.5, "neighbours": "4 C at 1.89 to 1.90 Å", "Bader_charge_e": 2.73, "shift_from_the_mean_eV": 0.02}]}, {"line": "C 1s", "atom": "C14", "which": "of the C at and around the defect, the one with the largest initial-state shift, which is on or near a site of its own, 2.3 Å from the nearest part of the defect", "neighbours_in_r²SCAN": "4 Si at 1.86 to 1.89 Å", "Bader_charge_in_r²SCAN_e": -2.72, "against": "the line of C on the same kind of site in the perfect crystal", "shift_eV": {"r²SCAN": -0.37, "HSE06": -0.37, "PBEsol": -0.33}, "shift_from_the_mean_line_of_all_its_sites_eV": {"r²SCAN": -0.34, "HSE06": -0.34, "PBEsol": -0.3}, "agreement_between_methods": "The three methods agree on the sign. They span 0.04 eV, or 11% of their mean size.", "parts_in_r²SCAN_eV": {"initial_state": -0.34, "screening": -0.03}, "alignment_and_images_included_in_r²SCAN_eV": 0.07, "reference_sites_in_r²SCAN": [{"share": 0.5, "neighbours": "4 Si at 1.88 to 1.90 Å", "Bader_charge_e": -2.73, "shift_from_the_mean_eV": -0.03}, {"is_this_atom's": true, "share": 0.5, "neighbours": "4 Si at 1.89 Å", "Bader_charge_e": -2.73, "shift_from_the_mean_eV": 0.03}]}], "structure_in_r²SCAN": {"shape": "One H lies between the sites, with 3 Si at 1.54 to 1.84 Å. One P lies on a 4-fold site of C, with 4 Si at 2.14 to 2.23 Å. Those two atoms are 3.77 Å apart. The site of C that holds P is of kind 2 of 2, which has 4 Si at 1.89 Å in the perfect crystal.", "largest_force_eV_per_Å": 0.03, "triplet_above_the_closed_shell_at_this_structure_and_k_point_eV": 2.86, "nearest_and_most_shifted_atoms": {"columns": "atom, x, y and z (Å from the defect's middle), Bader charge (e), and initial-state shift (eV; C 1s, P 2p and Si 2p) from its own site in the perfect crystal, or for one of the defect's own atoms from its reference", "rows": ["H1 -0.002 1.768 0.647 -0.75 –", "P2 0.002 -1.768 -0.647 -2.01 -3.65", "Si3 0.001 0.331 0.107 +2.74 -0.41", "Si4 -1.503 2.580 -0.014 +2.74 -0.13", "Si5 1.507 2.591 -0.015 +2.74 -0.12", "Si6 1.720 -2.845 0.048 +2.66 +0.02", "Si7 -1.719 -2.846 0.045 +2.66 +0.04", "Si8 0.003 -1.852 -2.792 +2.68 +0.07", "C9 -1.561 2.598 1.893 -2.71 -0.08", "C10 1.559 2.602 1.890 -2.71 -0.08", "C11 -0.002 3.524 -0.692 -2.72 -0.29", "C12 0.001 -0.076 1.942 -2.70 -0.10", "C13 1.616 0.833 -0.697 -2.72 -0.32", "C14 -1.613 0.826 -0.702 -2.72 -0.34", "Si15 -0.001 3.478 2.498 +2.73 -0.04", "Si16 -1.548 0.817 2.524 +2.73 -0.04", "C17 -1.559 -4.561 -0.659 -2.73 +0.15", "Si18 0.003 5.260 -0.039 +2.74 -0.15", "C19 -3.067 3.467 -0.655 -2.74 -0.23", "C20 3.072 3.485 -0.653 -2.74 -0.23"]}, "references": {"P_Si(+1)": "One P lies on a 4-fold site of Si, with 4 C at 1.82 Å. The site of Si that holds P is of kind 1 of 2, which has 4 C at 1.88 to 1.89 Å in the perfect crystal."}, "primitive_cell_Å": ["3.0779 0.0000 0.0000", "-1.5390 2.6655 0.0000", "0.0000 0.0000 10.0772"], "supercell_matrix": [[0, 4, 0], [2, -1, -1], [-5, -2, 0]], "nearest_image_Å": 12.3}, "run_times": ["r²SCAN relaxation in VASP, with core levels and a triplet's single point, 2 runs (160 to 161 atoms): 224 to 403 s each on 16 vCPUs (AMD EPYC, Intel Xeon).", "r²SCAN relaxation of the perfect cell in VASP, with core levels and Bader charges (160 atoms): 369 s on 16 vCPUs (AMD EPYC).", "r²SCAN single point in VASP, and its Bader charges in critic2, 3 runs (160 to 161 atoms): 124 to 301 s each on 16 vCPUs (AMD EPYC).", "r²SCAN single points without a core hole and with each, in VASP, from a semilocal warm-up, 4 runs (160 to 161 atoms): 296 to 1,384 s each on 16 vCPUs (AMD EPYC).", "HSE06 single point without a core hole, in VASP, from a semilocal warm-up, 3 runs (160 to 161 atoms): 537 to 716 s each on 16 vCPUs (AMD EPYC).", "HSE06 single point with a core hole, in VASP, from a semilocal warm-up, 8 runs (160 to 161 atoms): 397 to 792 s each on 16 vCPUs (AMD EPYC, Intel Xeon).", "PBEsol single points without a core hole and with each, in VASP, from a semilocal warm-up, 4 runs (160 to 161 atoms): 174 to 399 s each on 16 vCPUs (AMD EPYC, Intel Xeon).", "PBEsol single point without a core hole, in VASP, from a semilocal warm-up (160 atoms): 72 s on 16 vCPUs (AMD EPYC)."]}